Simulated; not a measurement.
{"formula": "C7H14ClNO6", "space_group": "P-1", "property": "orbital make-up of the electronic states", "method": {"name": "r²SCAN+rVV10, with Löwdin's projections of the states", "program": "our DFT code", "known_error": "In our tests on 61 crystals, our DFT code and VASP agreed within 0.05 eV on a centre and 1 point on a share nine times in ten, but another choice of orbitals often changes a share by 10 to 60% of itself, and typically moves a centre by 0.1 eV, or by 0.3 for an early metal's d and 0.7 for a metal's p."}, "notes": ["Our DFT code projects the states on free atoms' orbitals, made orthogonal by Löwdin's method, and our own script averages over energy, so counts and shares are approximate.", "A shell's centre is the mean energy of the middle 80% of its filled states, over all its element's atoms, and its marks are the means around their 10% and 90% points. Its count includes its share of the bonds, so a formally empty shell has one too.", "What a shell has below the lowest energy that is counted, as in the 2s bands of N, O and F, is left out, so its count can be short.", "Energies are from the valence-band top, and states are counted down to −12 eV. A shell may have gaps between its marks, so its centre is a mean and needn't be a level. Weight in a distant band can pull a mark far out, and the centre too.", "The shares of the highest filled and the lowest empty state are means over any states that are degenerate with them. Those within 0.3 eV can differ, since a flatter band nearby can outweigh that state.", "The rest of the states lies in shells that aren't named, such as most elements' outer s, or in no orbital, as between the atoms.", "The remaining notes are on the crystal's structure and ground state.", "In a crystal of molecules, the gap in r²SCAN+rVV10 was typically 35 to 45% narrower than by G₀W₀ in our tests."], "values": {"filled_shells": {"C 2p": {"electrons_per_atom": 2.6, "centre_eV": -5.04, "lower_mark_eV": -9.8, "upper_mark_eV": -2.5}, "H 1s": {"electrons_per_atom": 0.6, "centre_eV": -5.07, "lower_mark_eV": -9.9, "upper_mark_eV": -2.7}, "O 2p": {"electrons_per_atom": 4.6, "centre_eV": -3.84, "lower_mark_eV": -8.6, "upper_mark_eV": -1.1}, "N 2p": {"electrons_per_atom": 3.2, "centre_eV": -7.66, "lower_mark_eV": -9.9, "upper_mark_eV": -3.1}, "Cl 3p": {"electrons_per_atom": 5.7, "centre_eV": -0.34, "lower_mark_eV": -1.4, "upper_mark_eV": -0.1}}, "shares_within_0.3_eV_of_the_valence_band_top_percent": {"Cl 3p": 81, "O 2p": 12, "N 2p": 3, "C 2p": 1, "H 1s": 1, "the rest": 1}, "shares_within_0.3_eV_of_the_conduction_band_bottom_percent": {"C 2p": 53, "O 2p": 33, "N 2p": 3, "H 1s": 2, "the rest": 9}, "shares_of_the_highest_filled_state_percent": {"Cl 3p": 66, "O 2p": 21, "N 2p": 6, "C 2p": 3, "H 1s": 1, "the rest": 2}, "shares_of_the_lowest_empty_state_percent": {"C 2p": 52, "O 2p": 33, "N 2p": 4, "H 1s": 2, "the rest": 9}}, "structure": {"cell": {"a": 6.026, "b": 7.576, "c": 12.081, "alpha": 71.95, "beta": 85.87, "gamma": 84.57}, "sites": [["C", "2i", 0.0267, 0.0668, 0.2763], ["C", "2i", 0.1609, 0.8798, 0.2965], ["C", "2i", 0.1985, 0.3123, 0.9839], ["C", "2i", 0.2646, 0.1888, 0.102], ["C", "2i", 0.2652, 0.8511, 0.1837], ["C", "2i", 0.3303, 0.8479, 0.3909], ["C", "2i", 0.4747, 0.2409, 0.1404], ["H", "2i", 0.0431, 0.2736, 0.9602], ["H", "2i", 0.0765, 0.2599, 0.5774], ["H", "2i", 0.0849, 0.6015, 0.3561], ["H", "2i", 0.1791, 0.4563, 0.9844], ["H", "2i", 0.2262, 0.3645, 0.7218], ["H", "2i", 0.2216, 0.6671, 0.6785], ["H", "2i", 0.2447, 0.874, 0.4676], ["H", "2i", 0.331, 0.2999, 0.9201], ["H", "2i", 0.4024, 0.7044, 0.4131], ["H", "2i", 0.4485, 0.3816, 0.147], ["H", "2i", 0.392, 0.7647, 0.9248], ["H", "2i", 0.4616, 0.5779, 0.6606], ["H", "2i", 0.465, 0.9398, 0.3624], ["H", "2i", 0.4757, 0.8526, 0.7754], ["O", "2i", 0.0777, 0.2047, 0.1822], ["O", "2i", 0.1257, 0.9125, 0.6571], ["O", "2i", 0.1645, 0.2359, 0.7398], ["O", "2i", 0.2951, 1.0021, 0.0931], ["O", "2i", 0.312, 0.5492, 0.6949], ["O", "2i", 0.3115, 0.6982, 0.1745], ["N", "2i", 0, 0.7353, 0.3418], ["Cl", "2i", 0.2262, 0.3349, 0.4167]], "relaxed_in": "r²SCAN+rVV10", "starting_structure": "a measured one from the Crystallography Open Database"}, "ground_state": {"method": "r²SCAN+rVV10", "program": "our DFT code", "energy_above_hull_meV_per_atom": 231, "magnetic_order": "none"}, "notes_on_the_results": {"notes": ["The remaining notes are on the crystal's structure and ground state.", "Its volume ends 5% smaller than in the measured structure from which it began. The calculation leaves out thermal and zero-point expansion."]}, "run_times": {"this_property": ["Our DFT code, r²SCAN+rVV10 single point with density of states (58 atoms, 60 k-points, 400-point k-mesh for the density of states): 2.9 min on 16 vCPUs (Intel Xeon)."]}}